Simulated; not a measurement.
{"formula": "LaRhAu", "space_group": "P2_1/c", "property": "electric field gradients and quadrupole couplings", "method": {"name": "r²SCAN", "program": "dft", "known_error": "These runs use's own PAW data, which differ from the ground state's."}, "notes": ["The gradients are for atoms at rest. Vzz is the tensor's principal value of largest size. A coupling is the size of eQVzz/h, for the isotope's tabulated quadrupole moment Q (Stone, IAEA, INDC(NDS)-0833, 2021).", "Spin–orbit coupling is left out, which can move the gradients at and beside Au. In our tests it moved some heavy elements' by next to nothing, and Bi's in Bi₂Se₃ by over half."], "caution": "Some of these results are doubtful; see the notes after them.", "values": {"sites": {"La": {"Vzz_1e21_V_per_m2": -9.64, "asymmetry": 0.79, "isotope": "139La", "quadrupole_coupling_size_MHz": 48.0, "highest_NQR_line_MHz": 9.62}, "Rh": {"Vzz_1e21_V_per_m2": -14.5, "asymmetry": 0.92}, "Au": {"Vzz_1e21_V_per_m2": 24.3, "asymmetry": 0.69, "Vzz_axis": "at 83° to its shortest bond (to Rh)", "isotope": "197Au", "quadrupole_coupling_size_MHz": 322, "highest_NQR_line_MHz": 173}}}, "structure": {"cell": {"a": 6.74, "b": 5.28, "c": 7.854, "beta": 109.46}, "sites": [["La", "4e", 0.1923, 0.0878, 0.3812], ["Rh", "4e", 0.1713, 0.6421, 0.5262], ["Au", "4e", 0.4337, 0.5779, 0.3076]], "relaxed_in": "r²SCAN", "starting_structure": "a calculated one from the Alexandria database"}, "ground_state": {"method": "r²SCAN", "program": "dft", "energy_above_hull_meV_per_atom": 63, "magnetic_order": "none"}, "notes_on_the_results": {"notes": ["By Löwdin's projections in the DFT code, Au's d orbitals hold 9.66 electrons, and dxy + dx²−y² − (dxz + dyz)/2 − dz² is −0.01, with z along the axis of Vzz. These counts move charge from anions to cations, so they compare only between sites with like neighbours, and to about 0.03 electron. A positive imbalance makes Vzz more positive, but uneven p orbitals, which aren't counted, often outweigh it.", "The gradient at Au is less sure than the known error says. Those of linear gold(I) were 11 to 38% too small, and those of square-planar gold(III) up to 1.9 mm/s off, most of all where the measured one is near zero.", "At La and Rh, a coarser mesh of k-points may change the gradient by up to a quarter, or by 0.04 × 10²¹ V/m² where it is small.", "Where the asymmetry is near 1, Vzz's sign and axis say little."]}, "run_times": {"this_property": ["r²SCAN single point with electric field gradients (12 atoms, 672 k-points): 22 s on 16 vCPUs (Intel Xeon).", "r²SCAN single point with electric field gradients on a coarser k-mesh as a check (12 atoms, 336 k-points): 58 s on 4 vCPUs (Intel Xeon).", "r²SCAN single point (12 atoms, 336 k-points): 29 s on 16 vCPUs (Intel Xeon).", "Together these used 17 vCPU-minutes."]}}